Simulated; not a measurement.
{"material": "amorphous SiO₂/largely crystalline HfO₂ with an oxide layer of 50% P and 50% Tc", "family": "dipole layers between amorphous silica and largely crystalline hafnia", "design": {"dopant": "P", "codopant": "Tc", "share": 50}, "added_cations_1e14_per_cm2": {"P": 3.63, "Tc": 3.63}, "method": "Learned potentials made this structure. NEP89 quenched the two films, and PET-MAD relaxed them, and then, with every mass set to 25 u, melted the middle of the stack at 5000 K, held it at 3200 K for 4.5 ps, cooled it to 1400 K in 9 ps and then to 100 K, and relaxed it. r²SCAN at 500 eV (PAW, Γ point, dipole correction) then relaxed it for up to 12 steps, towards 0.12 eV/Å. Atoms tagged 0 stayed where the potentials put them, and those tagged 2 moved as one body. The undoped stacks' and crystalline oxides' values were calculated beforehand in the DFT code, with the same PAW files. A threshold shift is the vacuum step of a blank, which is the same stack with a layer of HfO₂, less this stack's. In trials with P alone, no chain of bonds joined the silica to the hafnia in 3 of 16 cells. The shift of such a cell is that of two separate faces with the oxide between them, and not of a bonded gate stack. In trials with Tc alone, no chain of bonds joined the silica to the hafnia in 8 of 11 cells. The shift of such a cell is that of two separate faces with the oxide between them, and not of a bonded gate stack.", "check_against_measurements": "This method missed its check: for six elements, differences between mean shifts were 0.32 V off, where 0.25 was allowed and predicting no change gives 0.44. That supports a large change's direction, and not its size. The other quantities are unchecked. No measured shift was compared for P. No measured shift was compared for Tc.", "limits": "There is no silicon channel, gate metal or fixed charge, and the layer was put at the interface by hand. The potentials have no explicit long-range electrostatics. PET-MAD's energies favour large dipoles more than r²SCAN's do, so it probably exaggerates differences between layers. The slab's free faces can set its gap. The melt's height is fixed by an assumed volume for each oxide, which the added thickness mostly repeats.", "note": "This is one small glass. Its step scatters from glass to glass by 0.6 to 1.2 V, depending on the layer, so only the mean of many is a prediction. A state's shares are as the DFT code divides it among the atoms, and another division would give other shares.", "zero_of_the_shifts": "The blank only adds HfO₂ to HfO₂, which should shift nothing, yet its vacuum step lies 0.26 ± 0.05 V from that of the stack with no layer, for an unknown cause. So the zero of these shifts is unsure by about that much, and those from the blank were mostly more negative than the measured ones.", "left_out_of_the_mean_because": "the gap was under 0.2 eV", "r2SCAN": {"vacuum_step_hafnia_less_silica_eV": -0.313, "slab_gap_eV": 0.013, "highest_filled_state_shares": {"Si": 0.0, "O": 0.94, "Hf": 0.04, "P": 0.0, "Tc": 0.02}, "lowest_empty_state_shares": {"Si": 0.0, "O": 0.48, "Hf": 0.0, "P": 0.01, "Tc": 0.5}, "threshold_shift_V": -1.528, "largest_force_left_eV_per_angstrom": 0.12, "dopants": {"P": {"effective_coordination_number": 3.77, "oxygen_bond_angstrom": 1.534, "share_of_its_oxygens_on_Si": 0.27, "share_of_its_oxygens_on_Hf": 0.47}, "Tc": {"effective_coordination_number": 4.02, "oxygen_bond_angstrom": 1.75, "share_of_its_oxygens_on_Si": 0.21, "share_of_its_oxygens_on_Hf": 0.32}}, "Si_O_Si_bridges": 45, "oxygens_on_one_Si": 7, "O_O_bonds": 0}, "structure_from_the_learned_potentials": {"cell_angstrom": [10.5, 10.5, 32.0], "elements": "Si O O O O Si Si O O O Si O Si O O Si Si O Si Si O O O O O O O Si O O Si O O O O O O O Si O Si Si O O Si O Si O O O O Si O O O O Si O O O Si O O Si O O Si O O Si Si Si O O O O Hf O O Hf Hf O O O O O Hf O O O O O Hf O O O Hf O O O O O O Hf O O Hf Hf Hf O O O O O Hf O O Hf Hf Hf O O Hf O O Hf O O O O Hf Hf O O Hf O Hf O Hf Hf O Hf Hf O O O O O O P O Tc O Tc O Tc O O O P O P O O O O O O O O Tc P O O O O", "tags": "11111010010010001101010101001101001111001001101010010010000111100101101111211121121112111212112221221111212212122111111222222121212211222212222211111111111111111111111111111111", "positions_angstrom": [[8.392, 3.009, 12.837], [8.06, 8.083, 10.395], [2.954, 8.543, 11.376], [0.258, 8.58, 11.891], [9.889, 3.136, 13.454], [1.683, 9.349, 6.187], [9.092, 6.955, 9.856], [3.358, 4.165, 8.782], [4.925, 0.256, 5.944], [8.189, 7.782, 12.81], [9.61, 0.079, 6.371], [5.833, 0.377, 8.411], [4.792, 2.572, 11.013], [0.012, 7.313, 9.063], [5.95, 8.423, 5.615], [5.747, 9.278, 8.681], [7.564, 2.338, 10.122], [4.183, 3.906, 11.692], [7.364, 8.308, 6.459], [6.664, 4.18, 14.936], [2.105, 6.207, 8.03], [1.914, 3.808, 12.871], [8.967, 1.576, 6.193], [7.766, 1.553, 13.194], [4.511, 8.769, 7.736], [5.739, 8.974, 10.242], [7.072, 8.589, 8.042], [4.584, 9.181, 6.142], [7.475, 0.85, 10.736], [1.464, 2.056, 14.647], [1.116, 0.447, 8.492], [5.334, 1.525, 12.139], [8.209, 4.13, 6.883], [3.106, 8.949, 5.464], [0.634, 7.976, 18.363], [3.244, 6.205, 12.503], [6.063, 2.979, 10.068], [5.014, 1.951, 17.405], [8.014, 2.541, 7.115], [8.266, 6.064, 8.784], [9.685, 7.419, 12.422], [0.682, 6.831, 7.658], [0.907, 7.991, 6.58], [6.644, 9.668, 12.514], [6.822, 8.338, 11.535], [1.533, 2.036, 8.477], [6.766, 0.706, 12.192], [8.243, 2.182, 8.687], [1.842, 4.985, 10.64], [2.145, 10.183, 7.499], [6.48, 2.259, 6.707], [1.563, 9.372, 11.327], [10.131, 0.107, 7.929], [10.202, 5.732, 7.002], [7.501, 4.164, 13.567], [7.892, 6.78, 6.29], [8.597, 5.654, 7.234], [3.987, 2.076, 7.517], [8.492, 9.428, 6.051], [9.67, 6.282, 11.243], [2.821, 4.748, 11.946], [3.822, 6.499, 9.977], [8.415, 3.217, 11.227], [5.31, 1.259, 7.148], [0.48, 10.253, 5.493], [3.593, 1.929, 10.121], [3.064, 2.584, 8.715], [1.278, 10.236, 9.983], [5.548, 7.31, 11.944], [2.675, 5.5, 9.35], [3.998, 7.236, 11.436], [0.863, 3.418, 13.974], [6.459, 0.06, 15.668], [6.427, 0.257, 18.421], [1.784, 9.291, 24.722], [5.363, 7.462, 15.413], [6.778, 3.897, 21.312], [8.966, 5.124, 20.773], [8.783, 9.291, 24.721], [3.054, 3.696, 21.324], [0.398, 9.037, 20.132], [3.534, 8.964, 26.535], [7.187, 5.07, 22.856], [7.491, 7.983, 22.551], [10.5, 10.332, 22.873], [1.78, 1.318, 24.521], [8.075, 1.3, 19.648], [1.192, 0.322, 20.458], [9.7, 7.977, 21.382], [5.283, 4.039, 24.721], [5.089, 3.125, 22.234], [8.784, 4.043, 24.724], [1.753, 6.457, 22.31], [6.174, 1.861, 20.323], [3.533, 1.272, 26.475], [0.032, 6.524, 26.486], [3.535, 10.403, 25.005], [3.283, 5.204, 22.749], [7.034, 6.522, 26.481], [1.784, 4.042, 24.72], [8.172, 7.037, 18.129], [6.994, 0.225, 22.821], [3.529, 0.126, 22.925], [5.216, 1.089, 22.303], [0.036, 3.713, 26.534], [3.703, 9.528, 19.06], [5.283, 7.818, 26.111], [0.032, 10.405, 25.006], [4.723, 6.007, 19.204], [7.032, 3.713, 26.536], [0.01, 5.604, 22.935], [0.032, 8.966, 26.534], [8.781, 1.319, 24.524], [1.517, 3.033, 19.57], [4.493, 0.92, 19.223], [4.097, 7.463, 20.63], [2.545, 6.302, 18.17], [8.583, 9.55, 22.329], [8.676, 6.392, 22.325], [8.783, 7.819, 26.112], [8.784, 6.57, 24.527], [3.535, 6.522, 26.483], [5.283, 2.567, 26.11], [5.281, 1.318, 24.525], [0.033, 1.272, 26.477], [10.349, 3.668, 20.807], [7.032, 8.964, 26.535], [1.787, 0.071, 12.506], [5.281, 6.566, 24.528], [1.707, 8.187, 21.316], [8.783, 2.567, 26.11], [1.782, 7.82, 26.115], [8.411, 2.636, 21.228], [6.339, 5.246, 19.981], [0.034, 5.157, 25.012], [5.284, 9.289, 24.719], [3.534, 5.156, 25.01], [7.034, 1.271, 26.482], [1.701, 0.807, 22.294], [7.034, 5.154, 25.009], [1.782, 6.57, 24.53], [1.784, 2.567, 26.107], [7.035, 10.405, 25.008], [3.533, 3.713, 26.535], [5.682, 7.977, 18.961], [0.61, 2.505, 16.988], [3.54, 1.608, 20.906], [2.697, 1.253, 18.181], [1.464, 5.093, 20.889], [0.276, 6.115, 15.089], [5.187, 4.918, 14.813], [0.998, 1.684, 18.402], [9.823, 2.315, 19.332], [8.682, 5.644, 17.403], [6.737, 2.778, 15.649], [1.643, 0.264, 14.296], [7.064, 5.477, 15.976], [9.359, 5.946, 15.606], [1.2, 2.722, 22.111], [5.485, 6.094, 15.882], [0.163, 6.776, 13.717], [4.717, 8.689, 19.909], [1.134, 6.923, 16.1], [8.176, 1.592, 17.465], [4.943, 5.651, 17.22], [8.248, 4.14, 17.992], [3.014, 10.18, 15.033], [0.313, 9.912, 14.827], [0.08, 5.579, 17.967], [3.937, 4.294, 19.753], [6.559, 1.243, 16.832], [1.176, 6.68, 17.798], [5.297, 9.864, 20.768], [8.857, 10.174, 20.399], [0.909, 4.704, 15.007], [0.171, 0.148, 18.221]]}, "structure_after_r2SCAN": {"cell_angstrom": [10.5, 10.5, 32.0], "elements": "Si O O O O Si Si O O O Si O Si O O Si Si O Si Si O O O O O O O Si O O Si O O O O O O O Si O Si Si O O Si O Si O O O O Si O O O O Si O O O Si O O Si O O Si O O Si Si Si O O O O Hf O O Hf Hf O O O O O Hf O O O O O Hf O O O Hf O O O O O O Hf O O Hf Hf Hf O O O O O Hf O O Hf Hf Hf O O Hf O O Hf O O O O Hf Hf O O Hf O Hf O Hf Hf O Hf Hf O O O O O O P O Tc O Tc O Tc O O O P O P O O O O O O O O Tc P O O O O", "tags": "11111010010010001101010101001101001111001001101010010010000111100101101111211121121112111212112221221111212212122111111222222121212211222212222211111111111111111111111111111111", "positions_angstrom": [[8.135, 3.097, 12.839], [8.061, 8.127, 10.391], [2.86, 8.568, 11.399], [0.139, 8.618, 11.887], [9.594, 3.424, 13.473], [1.683, 9.349, 6.187], [9.069, 6.987, 9.826], [3.358, 4.165, 8.782], [4.925, 0.256, 5.944], [8.013, 7.763, 12.755], [9.61, 0.079, 6.371], [5.833, 0.377, 8.411], [4.716, 2.585, 11.023], [0.012, 7.313, 9.063], [5.95, 8.423, 5.615], [5.747, 9.278, 8.681], [7.484, 2.364, 10.096], [4.031, 3.863, 11.754], [7.364, 8.308, 6.459], [5.959, 4.08, 14.715], [2.105, 6.207, 8.03], [1.696, 3.954, 12.945], [8.967, 1.576, 6.193], [7.697, 1.576, 13.201], [4.511, 8.769, 7.736], [5.722, 8.973, 10.236], [7.072, 8.589, 8.042], [4.584, 9.181, 6.142], [7.411, 0.888, 10.736], [1.107, 2.163, 14.645], [1.116, 0.447, 8.492], [5.28, 1.557, 12.146], [8.209, 4.13, 6.883], [3.106, 8.949, 5.464], [-0.345, 8.062, 18.322], [3.125, 6.228, 12.485], [5.967, 2.987, 10.041], [3.891, 1.871, 17.059], [8.014, 2.541, 7.115], [8.266, 6.064, 8.784], [9.524, 7.463, 12.35], [0.682, 6.831, 7.658], [0.907, 7.991, 6.58], [6.582, 9.695, 12.5], [6.763, 8.346, 11.542], [1.533, 2.036, 8.477], [6.705, 0.729, 12.194], [8.243, 2.182, 8.687], [1.796, 4.97, 10.609], [2.145, 10.183, 7.499], [6.48, 2.259, 6.707], [1.469, 9.386, 11.341], [10.131, 0.107, 7.929], [10.202, 5.732, 7.002], [7.022, 4.098, 13.502], [7.892, 6.78, 6.29], [8.597, 5.654, 7.234], [3.987, 2.076, 7.517], [8.492, 9.428, 6.051], [9.601, 6.294, 11.218], [2.692, 4.762, 11.974], [3.776, 6.522, 9.995], [8.253, 3.284, 11.23], [5.31, 1.259, 7.148], [0.48, 10.253, 5.493], [3.546, 1.914, 10.123], [3.064, 2.584, 8.715], [1.238, 10.261, 10.001], [5.46, 7.34, 11.947], [2.675, 5.5, 9.35], [3.912, 7.258, 11.456], [0.582, 3.589, 14.001], [5.524, 0.034, 15.452], [5.308, 0.179, 18.18], [0.456, 9.271, 24.532], [4.746, 7.414, 15.154], [5.582, 3.866, 21.071], [7.716, 5.084, 20.597], [7.455, 9.271, 24.531], [1.862, 3.724, 21.051], [-0.832, 9.083, 20.047], [2.206, 8.944, 26.345], [5.886, 5.048, 22.645], [6.206, 7.946, 22.181], [9.214, 10.343, 22.676], [0.452, 1.298, 24.331], [6.917, 1.289, 19.489], [0.042, 0.294, 20.304], [8.571, 7.936, 21.396], [3.955, 4.019, 24.531], [3.877, 3.11, 21.997], [7.456, 4.023, 24.534], [0.435, 6.411, 22.154], [5.001, 1.943, 19.982], [2.205, 1.252, 26.285], [-1.296, 6.504, 26.296], [2.207, 10.384, 24.814], [1.975, 5.181, 22.554], [5.706, 6.503, 26.29], [0.457, 4.022, 24.53], [7.293, 7.03, 17.774], [5.697, 0.192, 22.628], [2.238, 0.156, 22.716], [3.931, 1.085, 22.111], [-1.292, 3.693, 26.344], [2.642, 9.545, 18.726], [3.955, 7.798, 25.921], [-1.296, 10.386, 24.816], [3.701, 6.062, 18.937], [5.704, 3.693, 26.346], [-1.288, 5.458, 22.732], [-1.295, 8.946, 26.344], [7.453, 1.299, 24.334], [0.338, 3.068, 19.349], [3.324, 0.97, 18.97], [2.98, 7.533, 20.367], [1.65, 6.46, 18.086], [7.293, 9.538, 22.178], [7.396, 6.334, 22.143], [7.455, 7.799, 25.922], [7.457, 6.55, 24.337], [2.207, 6.502, 26.293], [3.955, 2.547, 25.92], [3.953, 1.298, 24.335], [-1.295, 1.252, 26.287], [9.162, 3.686, 20.652], [5.704, 8.944, 26.345], [1.65, 0.08, 12.578], [3.953, 6.546, 24.337], [0.51, 8.155, 21.166], [7.456, 2.547, 25.92], [0.454, 7.8, 25.925], [7.21, 2.591, 21.068], [5.254, 5.207, 19.691], [-1.294, 5.138, 24.822], [3.956, 9.269, 24.529], [2.206, 5.136, 24.82], [5.706, 1.251, 26.292], [0.41, 0.833, 22.16], [5.706, 5.134, 24.819], [0.454, 6.55, 24.34], [0.456, 2.547, 25.917], [5.707, 10.385, 24.818], [2.205, 3.693, 26.345], [4.654, 8.03, 18.778], [-0.585, 2.551, 16.758], [2.381, 1.646, 20.62], [1.51, 1.281, 17.945], [0.208, 5.118, 20.655], [-0.273, 6.138, 15.037], [4.52, 4.884, 14.536], [-0.194, 1.724, 18.177], [8.678, 2.27, 19.206], [7.903, 5.634, 17.115], [5.778, 2.672, 15.376], [1.346, 0.385, 14.32], [6.336, 5.366, 15.805], [8.778, 5.792, 15.339], [0.017, 2.745, 21.91], [4.755, 6.046, 15.632], [-0.149, 6.814, 13.688], [3.611, 8.74, 19.649], [0.295, 7.113, 16.101], [7.032, 1.683, 17.368], [4.085, 5.658, 16.926], [7.484, 4.22, 17.889], [2.625, 10.311, 15.197], [-0.011, 10.03, 14.748], [-0.78, 5.672, 17.839], [2.771, 4.439, 19.552], [5.487, 1.182, 16.664], [0.274, 6.824, 17.742], [4.104, 9.944, 20.527], [7.666, 10.123, 20.25], [0.588, 4.846, 15.078], [-1.014, 0.189, 18.023]]}, "run_times": ["melt and quench of 2 cells with the learned potential PET-MAD, 64 runs (176 atoms): 3,109 to 8,227 s each on 4 vCPUs (AMD EPYC, Intel Xeon).", "r²SCAN relaxation, 126 runs (176 atoms): 161 to 2,006 s each on 16 vCPUs (AMD EPYC, Intel Xeon).", "HSE06 single point, 3 runs (176 atoms): 823 to 1,023 s each on 16 vCPUs (AMD EPYC)."]}